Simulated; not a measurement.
{"formula": "CsNO2", "space_group": "P3_121", "property": "electric field gradients and quadrupole couplings", "method": {"name": "r²SCAN", "program": "dft", "known_error": "In our tests on 74 crystals, 83 quadrupole couplings of various elements lay typically 10% from the measured ones, and within 25% four times in five, though small ones can be far off."}, "notes": ["The gradients are for atoms at rest. Vzz is the tensor's principal value of largest size. A coupling is the size of eQVzz/h, for the isotope's tabulated quadrupole moment Q (Stone, IAEA, INDC(NDS)-0833, 2021).", "The remaining notes are on the crystal's structure and ground state.", "The gap in r²SCAN is typically 20 to 30% too narrow, by our tests."], "structure": {"cell": {"a": 5.934, "c": 7.889}, "sites": [["Cs", "3a", 0.303, 0, "1/3"], ["N", "3b", 0.3166, 0, "5/6"], ["O", "6c", 0.1087, 0.4847, 0.0524]], "relaxed_in": "r²SCAN", "starting_structure": "a calculated one from the Materials Project"}, "values": {"sites": {"Cs": {"Vzz_1e21_V_per_m2": -3.29, "asymmetry": 0.03, "isotope": "133Cs", "quadrupole_coupling_size_MHz": 0.273, "highest_NQR_line_MHz": 0.059}, "N": {"Vzz_1e21_V_per_m2": -11.8, "asymmetry": 0.33, "Vzz_axis": "at right angles to c", "isotope": "14N", "quadrupole_coupling_size_MHz": 5.83, "highest_NQR_line_MHz": 4.85}, "O": {"Vzz_1e21_V_per_m2": -19.8, "asymmetry": 0.52, "isotope": "17O", "quadrupole_coupling_size_MHz": 12.2, "highest_NQR_line_MHz": 3.5}}}, "ground_state": {"method": "r²SCAN", "program": "dft", "energy_above_hull_meV_per_atom": 0, "magnetic_order": "none"}, "notes_on_the_results": {"notes": ["By Löwdin's projections, N's p orbital along the axis of Vzz holds 1.37 electrons, and the two across it 0.92 each on average. These counts move charge from anions to cations, so they compare only between sites with like neighbours, and to about 0.03 electron. In our tests such counts followed large changes of a gradient, but not always those of about 10%."]}, "run_times": {"this_property": ["r²SCAN single point with electric field gradients (12 atoms, 240 k-points): 11 s on 4 vCPUs (AMD EPYC).", "r²SCAN single point (12 atoms, 240 k-points): 18 s on 4 vCPUs (AMD EPYC).", "Together these used 1.9 vCPU-minutes."]}}